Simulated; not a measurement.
{"material": "SrPdSn3", "space_group": "I4mm (107)", "method": "Plane-wave PAW DFT in our DFT code, on a perfect, fully ordered crystal, which may really be disordered, or stable only at another pressure or temperature. The main method, r²SCAN, relaxed it at 0 K within its space group, and searched its primitive cell for a lower electronic or magnetic state. Its Fermi surface is in r²SCAN, PBEsol, LAK (the meta-GGA of Lebeda, Aschebrock and Kümmel), HSE06 and r²SCAN with spin–orbit coupling, all from that structure and any moments, with no further search. Spin–orbit coupling is left out unless it's named. The interpolated bands were cut into sheets at a row of energies, for a thermal mean at 295 K, and Chambers's formula was summed over the electrons' semiclassical orbits on them, without magnetic breakdown. Except in any section on phonons, the scattering isn't calculated. Every state is assumed to have either the same mean free path λ or the same relaxation time, whose size then cancels from the weak-field Hall coefficient. In r²SCAN, PBEsol, HSE06 and r²SCAN with spin–orbit coupling the sheets are the program's coarser ones, since the run with the usual ones failed. The Hall tensors for assumed scattering in r²SCAN, PBEsol, HSE06 and r²SCAN with spin–orbit coupling, at 295 K, and any bands' parts of them, come instead from further runs, in which our own code summed the weak-field limit of Chambers's formula over the sheets' triangles, with no orbits. Those sheets were cut at the usual accuracy, though in PBEsol and HSE06 without the program's optional refinement.", "definitions": "The Hall tensor R is that of E = (R B) × J, and is negative for electrons. Its mean is a third of its trace. The Hall density is 1/|eR|, from that mean, and counts the carriers only for a single round pocket. ρλ is the resistivity times an equal path, and its mean is that of the mean conductivity. The Hall mobility is the size of the mean R over the mean resistivity, so in an anisotropic metal it mixes directions. It's left out where the anisotropy is extreme, or puts it above the mobility for every choice of axes. The ballistic conductance is per area of the named plane. x lies along a, y in the plane of a and b, and z at right angles to both.", "tests": "Our tests, as shares of a Hall tensor's largest component (or of 0.5e-10 m³/C, if that is more), for assumed scattering: in the main method, finer meshes and sheets moved about 4,000 metals' tensors at 0 K by a median 0.3%, about one in 100 by over 10%, and the worst by 56%. Our own sum over the triangles stands in for the orbits where the usual sheets failed, where ρλ differs over tenfold between directions, or where the tensors at 0 and 295 K lie very far apart. In PBEsol, VASP with BoltzTraP2 repeated 131 cells of up to 8 atoms within a median 2.5% for equal paths and 5% for equal times, though a tenth were over about 20% off, and the worst 73%. The finer settings moved the mean transverse magnetoresistance at 100 T nm by a median 0.3% of itself and up to 20%, where it's over 0.001%. HSE06's k-mesh is twice as coarse as the others', and neither it nor the phonons' meshes were tested.", "lab_check": "Our Hall coefficients missed their lab check, which was fixed beforehand for equal paths. In 15 nonmagnetic compounds at room temperature, two of them silicides and none an aluminide, the main method's differed from the measured ones by a median 59%, with one sign wrong, and 5 of 14 elements' signs were wrong too. For equal times the compounds' differed by 57%, with no sign wrong. With the phonons' own scattering they differed by 39%, with no sign wrong, in the 14 that gave a value. Most of the measurements are of films or were read off figures, and three doubtful ones were left out. Other studies of three of our worst misses, which we looked for only afterwards, differ from those used by up to tenfold and lie nearer to ours, so these figures may overstate our errors up to twofold.", "doubts": ["Some of these results are doubtful; see the notes after them."], "with_the_phonons'_scattering": "Its phonons weren't calculated, so its stability is unchecked too.", "Hall_coefficient_at_295_K_for_assumed_scattering_1e-10_m3_C": {"r²SCAN": {"equal_mean_free_paths": {"field along a": -0.907, "field along c": 4.75, "mean": 0.979}, "equal_relaxation_times": {"field along a": 3.33, "field along c": 5.42, "mean": 4.02}}, "PBEsol": {"equal_mean_free_paths": {"field along a": -1.42, "field along c": 4.62, "mean": 0.597}, "equal_relaxation_times": {"field along a": 2.66, "field along c": 5.08, "mean": 3.46}}, "LAK": {"equal_mean_free_paths": {"field along a": -0.093, "field along c": 4.17, "mean": 1.33}, "equal_relaxation_times": {"field along a": 3.33, "field along c": 5.36, "mean": 4.0}}, "HSE06": {"equal_mean_free_paths": {"field along a": -1.12, "field along c": 4.71, "mean": 0.825}, "equal_relaxation_times": {"field along a": 3.11, "field along c": 5.36, "mean": 3.86}}, "r²SCAN with spin–orbit coupling": {"equal_mean_free_paths": {"field along a": -1.18, "field along c": 2.69, "mean": 0.108}, "equal_relaxation_times": {"field along a": 3.07, "field along c": 4.96, "mean": 3.7}}}, "its_mean_for_equal_paths": {"sign": "All 5 methods with a value have it positive, though they share that assumption.", "range_across_methods_1e-10_m3_C": 1.22, "as_percent_of_their_mean_size": 160.0}, "from_that_mean": {"r²SCAN": {"sign": "as of holes", "Hall_density_1e22_per_cm3": 6.38, "Hall_density_per_atom": 1.68, "Hall_mobility_for_each_nm_of_path_cm2_V_s": 0.512}, "PBEsol": {"sign": "as of holes", "Hall_density_1e22_per_cm3": 10.5, "Hall_density_per_atom": 2.76, "Hall_mobility_for_each_nm_of_path_cm2_V_s": 0.323}, "LAK": {"sign": "as of holes", "Hall_density_1e22_per_cm3": 4.7, "Hall_density_per_atom": 1.24, "Hall_mobility_for_each_nm_of_path_cm2_V_s": 0.691}, "HSE06": {"sign": "as of holes", "Hall_density_1e22_per_cm3": 7.57, "Hall_density_per_atom": 1.99, "Hall_mobility_for_each_nm_of_path_cm2_V_s": 0.431}}, "by_band_in_r²SCAN_for_equal_paths": {"about": "The bands near the Fermi level, upwards in energy, but for those with next to no part. Two that a screw axis sticks together on a face of the zone count as one.", "bands": [{"percent_of_the_conductivity": 8.4, "part_of_the_mean_Hall_coefficient_1e-10_m3_C": 1.53}, {"percent_of_the_conductivity": 35.2, "part_of_the_mean_Hall_coefficient_1e-10_m3_C": 4.35}, {"percent_of_the_conductivity": 56.5, "part_of_the_mean_Hall_coefficient_1e-10_m3_C": -4.9}]}, "magnetoresistance": {"about": "The rise of the resistivity in a field, in % and to no finer than 0.001, for equal paths. It depends only on the field times the path. A mean is over fields and currents along x, y and z. These values have no lab check.", "transverse_mean": {"r²SCAN": {"100 T nm": 2.7, "1000 T nm": 59.0}, "PBEsol": {"100 T nm": 2.7, "1000 T nm": 62.0}, "LAK": {"100 T nm": 2.5, "1000 T nm": 56.0}, "HSE06": {"100 T nm": 2.7, "1000 T nm": 60.0}, "r²SCAN with spin–orbit coupling": {"100 T nm": 2.3, "1000 T nm": 56.0}}, "longitudinal_mean": {"r²SCAN": {"100 T nm": 1.6, "1000 T nm": 23.0}, "PBEsol": {"100 T nm": 1.5, "1000 T nm": 24.0}, "LAK": {"100 T nm": 1.5, "1000 T nm": 22.0}, "HSE06": {"100 T nm": 1.6, "1000 T nm": 24.0}, "r²SCAN with spin–orbit coupling": {"100 T nm": 1.3, "1000 T nm": 22.0}}, "in_r²SCAN_at_100_T_nm": {"field along x": {"current along x": 1.9, "current along y": 3.2, "current along z": 1.7}, "field along y": {"current along x": 3.2, "current along y": 1.9, "current along z": 1.7}, "field along z": {"current along x": 3.1, "current along y": 3.1, "current along z": 0.78}}}, "Fermi_surface": {"r²SCAN": {"rho_lambda_1e-16_ohm_m2": {"along a": 17.2, "along c": 24.6, "mean": 19.1}, "mean_speed_1e5_m_s": 8.39, "ballistic_conductance_1e15_S_m2": {"(001)": 0.314, "(100)": 0.415, "(110)": 0.414, "(101)": 0.409, "(111)": 0.41}}, "PBEsol": {"rho_lambda_1e-16_ohm_m2": {"along a": 16.5, "along c": 24.3, "mean": 18.5}, "mean_speed_1e5_m_s": 8.0, "ballistic_conductance_1e15_S_m2": {"(001)": 0.322, "(100)": 0.431, "(110)": 0.432, "(101)": 0.425, "(111)": 0.427}}, "LAK": {"rho_lambda_1e-16_ohm_m2": {"along a": 17.3, "along c": 24.8, "mean": 19.2}, "mean_speed_1e5_m_s": 8.59, "ballistic_conductance_1e15_S_m2": {"(001)": 0.31, "(100)": 0.412, "(110)": 0.412, "(101)": 0.407, "(111)": 0.408}}, "HSE06": {"rho_lambda_1e-16_ohm_m2": {"along a": 17.1, "along c": 25.3, "mean": 19.1}, "mean_speed_1e5_m_s": 9.19, "ballistic_conductance_1e15_S_m2": {"(001)": 0.309, "(100)": 0.417, "(110)": 0.417, "(101)": 0.41, "(111)": 0.412}}, "r²SCAN with spin–orbit coupling": {"rho_lambda_1e-16_ohm_m2": {"along a": 18.5, "along c": 25.0, "mean": 20.3}, "mean_speed_1e5_m_s": 8.16, "ballistic_conductance_1e15_S_m2": {"(001)": 0.305, "(100)": 0.389, "(110)": 0.387, "(101)": 0.384, "(111)": 0.384}}}, "at_0_K": {"Hall_coefficient_1e-10_m3_C": {"r²SCAN": {"equal_mean_free_paths": {"field along a": -0.845, "field along c": 6.2, "mean": 1.5}, "equal_relaxation_times": {"field along a": 3.42, "field along c": 5.86, "mean": 4.24}}}, "largest_change_of_a_component_with_finer_meshes_and_sheets_in_r²SCAN": {"equal_mean_free_paths": {"1e-10_m3_C": 0.006, "percent_of_the_largest_component": 0.1}, "equal_relaxation_times": {"1e-10_m3_C": 0.003, "percent_of_the_largest_component": 0.1}}}, "copper_calculated_likewise": {"Hall_coefficient_at_295_K_1e-10_m3_C": {"with_the_phonons'_scattering": {"r²SCAN": -0.399, "PBEsol": -0.389, "RPBE": -0.477}, "equal_mean_free_paths": {"r²SCAN": -0.357, "PBEsol": -0.358, "LAK": -0.35, "HSE06": -0.375}, "equal_relaxation_times": {"r²SCAN": -0.452, "PBEsol": -0.453, "LAK": -0.444, "HSE06": -0.472}}, "transverse_magnetoresistance_at_100_T_nm_percent": {"r²SCAN": 0.027, "PBEsol": 0.027, "LAK": 0.027, "HSE06": 0.028}}, "structure_in_r²SCAN": {"conventional_cell": {"lengths_A": [4.8324, 4.8324, 11.284], "angles_deg": [90.0, 90.0, 90.0]}, "primitive_vectors_A": [[-2.4162, 2.4162, 5.642], [2.4162, -2.4162, 5.642], [2.4162, 2.4162, -5.642]], "fractional_sites": [["Sr", 0.9996, 0.9996, 0.0], ["Pd", 0.3533, 0.3533, 0.0], ["Sn", 0.585, 0.585, 0.0], ["Sn", 0.7497, 0.2497, 0.5], ["Sn", 0.2497, 0.7497, 0.5]]}, "notes_on_the_results": {"doubts": ["For a field along at least one axis, the Hall coefficient's sign depends on the scattering.", "In r²SCAN its bands' parts of the mean Hall coefficient for equal paths nearly cancel, so unequal scattering could change even its sign."]}, "run_times": ["r²SCAN relaxation of the crystal, with a search for lower electronic states, in our DFT code (5 atoms): 465 s on 32 vCPUs (Intel Xeon).", "r²SCAN Fermi sheets at 295 K, with their orbits in a magnetic field, in our DFT code, in which at least one calculation stopped for want of memory: 52 s on 16 vCPUs (AMD EPYC).", "r²SCAN Fermi sheets at 295 K, with their orbits in a magnetic field, in our DFT code (5 atoms): 139 s on 16 vCPUs (Intel Xeon).", "r²SCAN Fermi sheets at 0 K, with their orbits in a magnetic field, in our DFT code, 2 runs (5 atoms): 68 to 133 s each on 16 vCPUs (Intel Xeon).", "PBEsol Fermi sheets at 295 K, with their orbits in a magnetic field, in our DFT code, in which at least one calculation stopped for want of memory: 55 s on 16 vCPUs (AMD EPYC).", "PBEsol Fermi sheets at 295 K, with their orbits in a magnetic field, in our DFT code (5 atoms): 37 s on 16 vCPUs (AMD EPYC).", "LAK Fermi sheets at 295 K, with their orbits in a magnetic field, in our DFT code (5 atoms): 580 s on 16 vCPUs (Intel Xeon).", "HSE06 Fermi sheets at 295 K, with their orbits in a magnetic field, in our DFT code, in which at least one calculation stopped for want of memory: 282 s on 16 vCPUs (Intel Xeon).", "HSE06 Fermi sheets at 295 K, with their orbits in a magnetic field, in our DFT code (5 atoms): 93 s on 16 vCPUs (Intel Xeon).", "r²SCAN with spin–orbit coupling Fermi sheets at 295 K, with their orbits in a magnetic field, in our DFT code, in which at least one calculation stopped for want of memory: 187 s on 16 vCPUs (AMD EPYC).", "r²SCAN with spin–orbit coupling Fermi sheets at 295 K, with their orbits in a magnetic field, in our DFT code (5 atoms): 75 s on 16 vCPUs (AMD EPYC).", "r²SCAN Fermi sheets at 295 K, for the sum over their triangles, in our DFT code (5 atoms): 466 s on 16 vCPUs (Intel Xeon).", "PBEsol Fermi sheets at 295 K, for the sum over their triangles, in our DFT code (5 atoms): 19 s on 16 vCPUs (AMD EPYC).", "HSE06 Fermi sheets at 295 K, for the sum over their triangles, in our DFT code (5 atoms): 76 s on 16 vCPUs (AMD EPYC).", "r²SCAN with spin–orbit coupling Fermi sheets at 295 K, for the sum over their triangles, in our DFT code, 2 runs (5 atoms): 102 to 678 s each on 16 vCPUs (AMD EPYC, Intel Xeon)."]}